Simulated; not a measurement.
{"formula": "LiFePO4", "space_group": "Cmcm", "property": "lattice thermal conductivity", "of": {"temperature_K": 300}, "method": {"name": "the phonons' Boltzmann equation with three-phonon, four-phonon and isotope scattering but none by spins, and wave-like tunnelling between branches, on forces from r²SCAN+U", "program": "The DFT code, phono3py 4.13 and FourPhonon 1.3, with our own scripts for the force constants", "known_error": "In our test of r²SCAN near 300 K on 44 crystals that are bonded in three dimensions, it lay typically 13% above single crystals' measured values and 50% above polycrystals', and one in ten was off by a factor of 2. None of those was a metal or a magnet, or held hydrogen."}, "notes": ["The conductivity is a mean over directions, for the perfect lattice as it is at 0 K, whether or not that survives to this temperature.", "The force constants were fitted to the forces in 100 randomly displaced supercells, with Born charges found by perturbation theory with PBEsol+U, on the crystal as relaxed in that, with a U of 3.5 eV on Fe.", "The forces are those of the antiferromagnetic state that was calculated, at 0 K. Heat that the spins carry is left out, and so is their scattering of phonons. That scattering would lower the lattice's part, above all where the spins are disordered. In our test at 300 K, MnF₂, MnO and MnTe, and NiO and Fe₂O₃ with a U, came out at 0.7 to 1.4 times their measured conductivities, but Cr₂O₃ at 3.4 times.", "The strongest bonds set the cubic forces' share, which says little of a loosely held atom.", "The carriers' medians are weighted by the heat that each mode carries, and that of the free path needn't be the product of the other two. These medians follow whichever modes still carry the heat, so more scattering can raise them.", "Branches are counted from the lowest at each wavevector.", "The phonons' mesh has 630 wavevectors, and a listed mode's share of the heat is that of all its equivalent wavevectors together. The modes nearest Γ also stand for the longer waves that the mesh misses, so their shares, and those of the lowest frequencies, depend on the mesh.", "Tunnelling between branches is in the conductivity, and is left out of the shares of the heat and of the medians.", "An element's sites are numbered in the order in which the structure lists them.", "The heat capacity and the diffusivity too are the vibrations' alone.", "Wavevectors q are in the reciprocal axes of the conventional cell.", "The remaining notes are on the crystal's structure and ground state.", "The measured crystal that matches it was made under high pressure, and may be only metastable at normal pressure.", "A real form can lie above another if it is made at high pressure or temperature. DFT can also misrank two forms, as r²SCAN puts rutile above anatase, and hcp Co above bcc.", "In our tests on oxides, the gap in r²SCAN with a U missed measured ones by 0.5 eV on average, and was about as often too wide as too narrow.", "r²SCAN+U can choose the wrong magnetic order, or give one to a crystal that really has none."], "caution": "The crystal's structure or ground state is in some doubt; see the notes after the results.", "values": {"conductivity_W_per_m_K": 6.7, "conductivity_by_axis_W_per_m_K": {"a": 6.5, "b": 6.7, "c": 6.9}, "isotopically_pure_conductivity_W_per_m_K": 6.7, "conductivity_in_100_nm_grains_W_per_m_K": 5.1, "conductivity_by_axis_within_one_100_nm_grain_W_per_m_K": {"a": 5.2, "b": 4.8, "c": 5.3}, "frequency_below_which_heat_is_carried_in_100_nm_grains_cm-1": {"50%": 107, "90%": 225}, "percent_of_heat_by_the_lowest_three_branches_in_100_nm_grains": 69, "lattice_thermal_diffusivity_mm2_per_s": 2.4, "isochoric_heat_capacity_MJ_per_m3_K": 2.78, "heat_carriers": {"median_free_path_nm": 20, "median_speed_km_per_s": 3.5, "median_lifetime_ps": 5.4, "percent_of_heat_capacity_that_carries_half_the_heat": 1.6}, "frequency_below_which_heat_is_carried_cm-1": {"50%": 92, "90%": 204}, "percent_of_heat_by_frequency_cm-1": {"0 to 50": 19, "50 to 100": 35, "100 to 150": 27, "150 to 200": 8, "200 to 250": 4, "250 to 300": 2, "over 300": 4}, "percent_of_heat_by_branch": {"1": 23, "2": 30, "3": 22, "4": 5, "5": 3, "6": 2, "7 to 42": 15}, "modes_that_carry_the_most_heat": [{"branch": 3, "at": "q = (0, 1/5, 0)", "equivalent_wavevectors": 2, "frequency_cm-1": 63, "speed_km_per_s": 7.5, "lifetime_ps": 18, "percent_of_heat": 3.0}, {"branch": 2, "at": "q = (0, 0, 1/7)", "equivalent_wavevectors": 2, "frequency_cm-1": 33, "speed_km_per_s": 4.2, "lifetime_ps": 47, "percent_of_heat": 2.3}, {"branch": 3, "at": "q = (1/9, 1/5, 0)", "equivalent_wavevectors": 4, "frequency_cm-1": 73, "speed_km_per_s": 6.7, "lifetime_ps": 9.8, "percent_of_heat": 2.0}, {"branch": 3, "at": "q = (1/9, 1/5, 1/7)", "equivalent_wavevectors": 8, "frequency_cm-1": 90, "speed_km_per_s": 6.5, "lifetime_ps": 5.5, "percent_of_heat": 1.9}, {"branch": 3, "at": "q = (0, 1/5, 1/7)", "equivalent_wavevectors": 4, "frequency_cm-1": 82, "speed_km_per_s": 7.0, "lifetime_ps": 8.2, "percent_of_heat": 1.9}, {"branch": 2, "at": "q = (0, 1/5, 0)", "equivalent_wavevectors": 2, "frequency_cm-1": 33, "speed_km_per_s": 4.0, "lifetime_ps": 38, "percent_of_heat": 1.9}, {"branch": 2, "at": "q = (1/9, 0, 1/7)", "equivalent_wavevectors": 4, "frequency_cm-1": 39, "speed_km_per_s": 3.9, "lifetime_ps": 25, "percent_of_heat": 1.7}, {"branch": 2, "at": "q = (0, 1/5, 1/7)", "equivalent_wavevectors": 4, "frequency_cm-1": 42, "speed_km_per_s": 3.8, "lifetime_ps": 25, "percent_of_heat": 1.7}], "heat_capacity_weighted_anharmonic_linewidth_percent_of_frequency": 3.3, "cubic_forces_at_classical_thermal_displacements_percent_of_harmonic": 15, "four_phonon_percent_of_heat_carrying_phonons_scattering": 8, "tunnelling_percent_of_conductivity": 6}, "structure": {"cell": {"a": 5.588, "b": 8.252, "c": 6.15}, "sites": [["Li", "4c", 0, 0.3358, 0.25], ["Fe", "4a", 0, 0, 0], ["P", "4c", 0, 0.6494, 0.25], ["O", "8f", 0, 0.2458, 0.5449], ["O", "8g", 0.2217, 0.5349, 0.25]], "relaxed_in": "r²SCAN+U (U = 2.5 eV on Fe)", "starting_structure": "a measured one from the Crystallography Open Database"}, "ground_state": {"method": "r²SCAN+U", "program": "dft", "energy_above_hull_meV_per_atom": 12, "magnetic_order": "antiferromagnetic"}, "notes_on_the_results": {"notes": ["The conductivity would be 9% higher without four-phonon scattering, and 1% higher in the relaxation-time approximation.", "Our own correction for the longest sound waves, which phono3py's mesh samples poorly, gives 11% of the conductivity.", "The grains' walls are taken to scatter every phonon. The conductivity in grains includes 0.41 W/(m K) of tunnelling, which was calculated again with the walls' scattering added to the modes' widths. The values by axis within one grain include tunnelling.", "Tunnelling isn't calculated again for the mean values without four-phonon scattering and with one isotope of each element, but is held at 0.41 W/(m K).", "By the fitted force constants, the lowest optical mode at Γ is 127 cm⁻¹, moving the atoms mostly along c, with 59% of its kinetic energy on O (56% on O1), 30% on P and 11% on Li; and the lowest mode of the waves that double the cell, at q = (0, 0, 1/2), is 95 cm⁻¹, moving the atoms mostly along a, with 47% of its kinetic energy on Fe, 32% on O (21% on O2 and 11% on O1) and 15% on P. A mode can be low because its atoms are heavy, so these shares needn't show which atom is held most loosely.", "A separate calculation of its harmonic spectrum, by frozen waves, found no imaginary mode at its own wavevectors.", "The remaining notes are on the crystal's structure and ground state.", "The crystal lies 12 meV per atom above another structure of this formula, a measured one (COD 4001845) in space group Pnma.", "In rougher runs, whose k-points may differ, another magnetic order lies only 1.5 meV per Fe above the one that is given, and has a gap in r²SCAN+U that is about 0.6 eV narrower."]}, "run_times": {"this_property": ["Drawing of randomly displaced supercells: 3 s on 4 vCPUs (AMD EPYC).", "r²SCAN+U single point, 100 runs (spin-polarised): from 21 s (56 atoms, 6 k-points) to 98 s (70 atoms, 6 k-points) on 16 vCPUs, summing to 62 min.", "r²SCAN+U single point, 4 runs (42 atoms, 6 k-points, spin-polarised): 46 to 55 s each on 4 vCPUs (AMD EPYC), summing to 3.3 min.", "PBEsol+U single point, 4 runs (14 atoms, spin-polarised): from 8 s (45 k-points, light settings) to 17 s (60 k-points) on 4 vCPUs (AMD EPYC), summing to 46 s.", "PBEsol+U single point (14 atoms, 288 k-points, spin-polarised): 12 s on 16 vCPUs (AMD EPYC).", "PBEsol+U search for the lowest filling of the orbitals, 2 runs (14 atoms, 3×3×3 k-mesh, spin-polarised, light settings): 7 to 24 s each on 4 vCPUs (AMD EPYC).", "PBEsol+U relaxation (14 atoms, 60 k-points, spin-polarised, 7 steps): 12 s on 16 vCPUs (AMD EPYC).", "PBEsol+U single point with band energies, 2 runs (14 atoms, 288 k-points, spin-polarised): 14 s (bands at 112 k-points) and 14 s (bands at 40 k-points) on 16 vCPUs (AMD EPYC).", "PBEsol+U DFPT permittivity and Born charges with their ground state (14 atoms, 60 k-points, 240-point k-mesh for the field's response in a reduced basis, 480-point k-mesh for the sum of the electric susceptibility, spin-polarised): 2.6 min on 16 vCPUs (AMD EPYC).", "phono3py and FourPhonon, phonon Boltzmann transport with three-phonon scattering and randomly sampled four-phonon processes, after a fit of force constants to given forces (14 atoms, 630 three-phonon q-points): 5.4 min on 16 vCPUs (AMD EPYC).", "Together these used 19 vCPU-hours."]}}